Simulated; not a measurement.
{"formula": "Ni2GeO4", "space_group": "Fd-3m", "property": "electric field gradients and quadrupole couplings", "method": {"name": "r²SCAN+U (U = 2.4 eV on Ni)", "program": "our DFT code", "known_error": "In our tests on 74 crystals, none a known magnet or with a U, 83 quadrupole couplings lay typically 10% from the measured ones, but small ones can be far off, and in four salts with nearly degenerate d orbitals Fe's Mössbauer splittings were mostly 1.6 to 3 times too large."}, "notes": ["The gradients are for atoms at rest. Vzz is the tensor's principal value of largest size. A coupling is the size of eQVzz/h, for the isotope's tabulated quadrupole moment Q (Stone, IAEA, INDC(NDS)-0833, 2021).", "The gradient at Ni is less sure than the known error says. In our repeats of gradients over 0.3 × 10²¹ V/m² that passed our other checks, our DFT code's and VASP's sizes differed by over a quarter at 17 of 48 sites of Ni and 12 of 44 of Ir, against 4% of all others.", "The remaining notes are on the crystal's structure and ground state.", "In our tests on oxides of divalent Mn or Ni, the gap in r²SCAN with a U was mostly too narrow, by up to 1.8 eV.", "r²SCAN+U can choose the wrong magnetic order, or give one to a crystal that really has none."], "caution": "The crystal's structure or ground state is in some doubt; see the notes after the results.", "values": {"sites": {"Ni": {"Vzz_1e21_V_per_m2": 0.159, "asymmetry": 0.02, "isotope": "61Ni", "quadrupole_coupling_size_MHz": 0.623, "highest_NQR_line_MHz": 0.311}, "Ge": {"Vzz_1e21_V_per_m2": 0.069, "asymmetry": 0.0, "isotope": "73Ge", "quadrupole_coupling_size_MHz": 0.327, "highest_NQR_line_MHz": 0.055}, "O": {"Vzz_1e21_V_per_m2": 10.5, "asymmetry": 0.0, "Vzz_axis": "along ⟨111⟩ (towards a neighbouring Ge)", "isotope": "17O", "quadrupole_coupling_size_MHz": 6.5, "highest_NQR_line_MHz": 1.95}}}, "structure": {"origin_choice": 2, "cell": {"a": 8.239}, "sites": [["Ni", "16c", 0, 0, 0], ["Ge", "8b", 0.375, 0.375, 0.375], ["O", "32e", 0.2503, 0.2503, 0.2503]], "relaxed_in": "r²SCAN+U (U = 2.4 eV on Ni)", "starting_structure": "a calculated one from the Materials Project"}, "ground_state": {"method": "r²SCAN+U", "program": "our DFT code", "energy_above_hull_meV_per_atom": 0, "magnetic_order": "antiferromagnetic"}, "notes_on_the_results": {"notes": ["By Löwdin's projections, O's p orbital along the axis of Vzz holds 1.56 electrons, and the two across it 1.81 each on average. These counts move charge from anions to cations, so they compare only between sites with like neighbours, and to about 0.03 electron. They can explain a change of tens of percent in a gradient, but no smaller one.", "The gradients are those of the magnetic state, whose order, uneven filling of the orbitals or slight distortion can give a site a gradient or an asymmetry that the structure's symmetry forbids. Where it makes a site's atoms differ, the largest is given. Vzz runs from +0.05 to +0.07 at Ge. An NQR line leaves out the hyperfine field of that order, which would split it.", "The remaining notes are on the crystal's structure and ground state.", "Learned potentials relaxed some other structures of this formula and put them higher, and DFT didn't calculate them, so one may still be lower."]}, "run_times": {"this_property": ["Our DFT code, r²SCAN+U single point with electric field gradients (28 atoms, 216 k-points, spin-polarised): 2.5 min on 16 vCPUs (Intel Xeon).", "Our DFT code, r²SCAN+U single point (28 atoms, 216 k-points, spin-polarised): 94 s on 16 vCPUs (Intel Xeon).", "Together these used 65 vCPU-minutes."]}}